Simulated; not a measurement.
{"material": "amorphous SiO₂/largely crystalline HfO₂ with an oxide layer of Mg, at 3.6×10¹⁴ cations/cm²", "family": "thinner and thicker dipole layers between amorphous silica and largely crystalline hafnia", "design": {"dopant": "Mg", "codopant": null, "share": 50, "cations": 4}, "added_cations_1e14_per_cm2": {"Mg": 3.63}, "method": "Learned potentials made this structure. NEP89 quenched the two films, and PET-MAD relaxed them, and then, with every mass set to 25 u, melted the middle of the stack at 5000 K, held it at 3200 K for 4.5 ps, cooled it to 1400 K in 9 ps and then to 100 K, and relaxed it. r²SCAN at 500 eV (PAW, Γ point, dipole correction) then relaxed it for up to 12 steps, towards 0.12 eV/Å. Atoms tagged 0 stayed where the potentials put them, and those tagged 2 moved as one body. The undoped stacks' and crystalline oxides' values were calculated beforehand in the DFT code, with the same PAW files. A threshold shift is the vacuum step of a blank, which is the same stack with a layer of HfO₂, less this stack's. The blank's layer has as many cations as this one. What HSE06 adds to the blank is taken from a blank with eight. No cell was tested for whether bonds still join the silica to the hafnia.", "check_against_measurements": "At this dose the method failed its check. With La, Al and Y, mean shifts from the blank were 0.165 V off, where predicting no shift gives 0.166, though the three came out in the measured order. From the stack with no layer, which wasn't the check's zero, they were 0.05 V off. The measured values were interpolated or scaled from other doses, and the other elements and quantities are unchecked at this one. Measured with Mg alone, in other stacks: −0.2 V (Ritzenthaler et al., ICICDT 2015) and −0.5 V (Sato et al., VLSI Symposium 2008), both at unknown doses.", "limits": "There is no silicon channel, gate metal or fixed charge, and the layer was put at the interface by hand. The potentials have no explicit long-range electrostatics. PET-MAD's energies favour large dipoles more than r²SCAN's do, so it probably exaggerates differences between layers. The slab's free faces can set its gap. The melt's height is fixed by an assumed volume for each oxide, which the added thickness mostly repeats.", "note": "This is one small glass. Its step scatters from glass to glass by 0.6 to 1.2 V, depending on the layer, so only the mean of many is a prediction. A state's shares are as the DFT code divides it among the atoms, and another division would give other shares.", "zero_of_the_shifts": "The blank only adds HfO₂ to HfO₂, which should shift nothing, yet its vacuum step lies 0.21 ± 0.05 V from that of the stack with no layer, for an unknown cause. So the zero of these shifts is unsure by about that much, and those from the blank were mostly more negative than the measured ones.", "threshold_shift_of_all_cells_V": {"mean": -0.235, "standard_error": 0.078, "cells": 127, "mean_from_the_stack_with_no_layer": -0.021}, "r2SCAN": {"vacuum_step_hafnia_less_silica_eV": -1.101, "slab_gap_eV": 4.266, "highest_filled_state_shares": {"Si": 0.01, "O": 0.93, "Hf": 0.04, "Mg": 0.02}, "lowest_empty_state_shares": {"Si": 0.0, "O": 0.4, "Hf": 0.59, "Mg": 0.0}, "threshold_shift_V": -0.592, "largest_force_left_eV_per_angstrom": 0.069, "dopants": {"Mg": {"effective_coordination_number": 3.63, "oxygen_bond_angstrom": 1.972, "share_of_its_oxygens_on_Si": 0.54, "share_of_its_oxygens_on_Hf": 0.62}}, "Si_O_Si_bridges": 41, "oxygens_on_one_Si": 14, "O_O_bonds": 0}, "structure_from_the_learned_potentials": {"cell_angstrom": [10.5, 10.5, 27.0], "elements": "Si Si O O O Si O Si Si O O Si O O Si O O O O O O Si O O Si Si Si Si O O O Si O O O O Si O Si O O O O O Si O O O Si O O Si O Si O O Si O O O Si O Si O O O O O Si O Si O Hf O Hf O O O O O O O O O Hf Hf Hf Hf O O O O O O O Hf Hf Hf O O O O O Hf Hf O O O O Hf O Hf O O O Hf O Hf Hf O Hf O O Hf O O O O Hf Hf Hf O Hf O O O O O Hf O Hf O O O Mg O Mg Mg O O O Mg", "tags": "11010011101110000100101101000010011000100000001101111100010111110011101111111111112121212122211211222122222122221212212212121221212111212111122211111111", "positions_angstrom": [[2.327, 3.672, 17.094], [5.659, 7.483, 9.266], [6.332, 1.3, 5.027], [6.992, 1.411, 13.045], [5.314, 8.679, 8.235], [4.929, 1.329, 5.881], [4.751, 1.443, 11.587], [7.806, 3.928, 10.42], [1.919, 10.192, 12.194], [9.841, 3.925, 6.754], [7.236, 5.266, 11.007], [9.748, 8.799, 12.92], [3.76, 3.047, 16.574], [1.359, 10.039, 5.274], [8.41, 9.022, 7.221], [3.289, 8.158, 5.454], [5.456, 6.79, 6.25], [10.357, 4.801, 13.249], [3.045, 9.826, 7.467], [9.927, 9.384, 6.792], [4.442, 6.548, 9.852], [8.284, 3.799, 7.216], [3.088, 2.638, 9.794], [0.559, 9.363, 12.158], [10.483, 0.13, 5.919], [10.306, 3.462, 12.34], [7.74, 1.018, 5.802], [6.879, 6.454, 6.945], [4.402, 2.863, 5.961], [0.426, 1.409, 6.789], [3.312, 9.355, 12.216], [3.821, 6.833, 6.233], [3.861, 0.31, 5.191], [6.758, 2.692, 10.625], [6.831, 0.587, 15.557], [8.003, 7.577, 6.616], [0.567, 2.962, 7.18], [3.082, 6.84, 7.712], [1.677, 3.486, 9.901], [7.867, 2.301, 6.788], [8.279, 9.181, 8.813], [9.19, 0.723, 5.048], [6.716, 6.516, 8.564], [3.444, 5.372, 5.607], [4.472, 10.071, 8.24], [1.948, 3.514, 6.606], [7.058, 0.116, 10.747], [4.202, 0.055, 9.698], [2.856, 9.693, 5.837], [8.713, 2.234, 15.929], [9.117, 3.45, 11.262], [3.353, 5.741, 8.885], [6.446, 8.092, 10.561], [6.131, 1.671, 14.486], [8.104, 3.951, 8.808], [0.556, 2.949, 8.799], [3.469, 4.04, 6.556], [1.956, 6.14, 14.214], [7.447, 10.14, 6.583], [10.06, 7.342, 13.572], [6.383, 1.408, 11.476], [2.046, 0.695, 10.928], [0.362, 6.044, 14.17], [9.239, 9.745, 14.143], [3.98, 4.497, 8.062], [5.157, 0.792, 7.415], [2.096, 5.083, 9.655], [8.696, 8.734, 11.62], [3.513, 1.253, 10.527], [7.414, 4.981, 6.52], [7.73, 9.183, 10.403], [1.155, 3.392, 11.42], [7.62, 6.603, 17.842], [5.317, 8.765, 14.502], [7.702, 1.315, 17.593], [7.574, 8.098, 16.386], [9.251, 0.065, 17.638], [4.443, 5.61, 15.967], [5.842, 7.88, 18.281], [2.269, 5.23, 17.544], [5.932, 2.65, 18.017], [4.614, 1.429, 14.19], [2.34, 9.56, 21.964], [7.6, 5.004, 16.414], [2.338, 2.876, 20.439], [3.9, 10.085, 13.998], [5.838, 8.125, 20.444], [3.75, 6.962, 14.542], [4.089, 6.722, 19.958], [5.944, 0.132, 17.925], [9.34, 9.556, 21.969], [7.588, 9.244, 20.152], [2.338, 1.5, 21.911], [10.372, 5.667, 15.719], [2.203, 2.667, 18.374], [4.091, 0.211, 21.536], [2.237, 9.225, 16.675], [9.384, 4.048, 16.561], [2.339, 6.75, 21.914], [0.589, 9.243, 20.148], [0.592, 6.723, 19.957], [4.718, 6.35, 13.074], [0.588, 3.994, 20.146], [5.839, 2.877, 20.439], [7.59, 0.209, 21.537], [2.336, 4.308, 21.965], [7.587, 6.724, 19.958], [9.452, 5.307, 18.116], [4.088, 1.472, 19.955], [7.589, 5.46, 21.537], [0.591, 1.472, 19.953], [9.339, 2.876, 20.438], [9.379, 2.64, 18.264], [5.84, 4.305, 21.968], [4.053, 8.005, 16.565], [4.088, 5.46, 21.539], [7.59, 1.472, 19.954], [5.837, 9.137, 16.473], [0.59, 5.459, 21.536], [9.339, 6.747, 21.911], [0.5, 1.218, 17.819], [4.089, 3.994, 20.15], [3.982, 10.499, 16.233], [9.339, 8.126, 20.443], [5.799, 5.395, 18.168], [4.092, 9.246, 20.147], [9.339, 1.496, 21.907], [9.309, 7.792, 18.352], [2.34, 8.126, 20.441], [4.153, 1.234, 17.813], [0.59, 0.211, 21.535], [2.575, 8.746, 14.725], [4.131, 6.539, 17.886], [0.928, 0.344, 16.081], [5.838, 9.554, 21.973], [2.289, 7.767, 18.314], [9.34, 4.306, 21.966], [2.336, 0.17, 18.191], [5.697, 4.143, 16.532], [6.363, 3.172, 14.942], [0.461, 6.686, 17.797], [5.84, 1.494, 21.906], [7.59, 3.994, 20.149], [5.836, 6.745, 21.914], [6.012, 6.372, 11.796], [0.534, 8.155, 16.457], [1.093, 1.711, 14.682], [8.737, 1.145, 14.18], [2.099, 0.643, 13.503], [0.996, 3.112, 16.267], [10.189, 2.23, 13.398], [9.34, 9.093, 16.165]]}, "structure_after_r2SCAN": {"cell_angstrom": [10.5, 10.5, 27.0], "elements": "Si Si O O O Si O Si Si O O Si O O Si O O O O O O Si O O Si Si Si Si O O O Si O O O O Si O Si O O O O O Si O O O Si O O Si O Si O O Si O O O Si O Si O O O O O Si O Si O Hf O Hf O O O O O O O O O Hf Hf Hf Hf O O O O O O O Hf Hf Hf O O O O O Hf Hf O O O O Hf O Hf O O O Hf O Hf Hf O Hf O O Hf O O O O Hf Hf Hf O Hf O O O O O Hf O Hf O O O Mg O Mg Mg O O O Mg", "tags": "11010011101110000100101101000010011000100000001101111100010111110011101111111111112121212122211211222122222122221212212212121221212111212111122211111111", "positions_angstrom": [[2.132, 3.649, 16.999], [5.64, 7.468, 9.257], [6.332, 1.3, 5.027], [6.906, 1.404, 12.999], [5.314, 8.679, 8.235], [4.929, 1.329, 5.881], [4.675, 1.439, 11.569], [7.741, 3.905, 10.398], [1.815, 10.188, 12.108], [9.841, 3.925, 6.754], [7.2, 5.24, 11.019], [9.654, 8.795, 12.879], [3.565, 3.028, 16.487], [1.359, 10.039, 5.274], [8.41, 9.022, 7.221], [3.289, 8.158, 5.454], [5.456, 6.79, 6.25], [10.158, 4.782, 13.193], [3.045, 9.826, 7.467], [9.927, 9.384, 6.792], [4.432, 6.53, 9.844], [8.284, 3.799, 7.216], [3.052, 2.662, 9.806], [0.452, 9.367, 12.104], [10.483, 0.13, 5.919], [10.21, 3.438, 12.294], [7.74, 1.018, 5.802], [6.879, 6.454, 6.945], [4.402, 2.863, 5.961], [0.426, 1.409, 6.789], [3.194, 9.332, 12.133], [3.821, 6.833, 6.233], [3.861, 0.31, 5.191], [6.664, 2.685, 10.564], [6.676, 0.561, 15.508], [8.003, 7.577, 6.616], [0.567, 2.962, 7.18], [3.082, 6.84, 7.712], [1.643, 3.505, 9.906], [7.867, 2.301, 6.788], [8.279, 9.181, 8.813], [9.19, 0.723, 5.048], [6.716, 6.516, 8.564], [3.444, 5.372, 5.607], [4.472, 10.071, 8.24], [1.948, 3.514, 6.606], [6.98, 0.116, 10.702], [4.158, 0.065, 9.683], [2.856, 9.693, 5.837], [8.558, 2.212, 15.844], [9.034, 3.356, 11.215], [3.338, 5.736, 8.882], [6.403, 8.086, 10.556], [6.012, 1.65, 14.424], [8.104, 3.951, 8.808], [0.556, 2.949, 8.799], [3.469, 4.04, 6.556], [1.802, 6.078, 14.125], [7.447, 10.14, 6.583], [9.94, 7.324, 13.496], [6.301, 1.408, 11.432], [1.961, 0.694, 10.847], [0.208, 6.015, 14.1], [9.12, 9.727, 14.093], [3.98, 4.497, 8.062], [5.157, 0.792, 7.415], [2.066, 5.094, 9.637], [8.609, 8.732, 11.595], [3.445, 1.254, 10.503], [7.414, 4.981, 6.52], [7.67, 9.189, 10.374], [1.086, 3.432, 11.414], [7.421, 6.575, 17.75], [5.158, 8.715, 14.429], [7.505, 1.296, 17.511], [7.376, 8.067, 16.3], [9.055, 0.051, 17.554], [4.254, 5.587, 15.872], [5.642, 7.848, 18.184], [2.078, 5.202, 17.459], [5.737, 2.62, 17.917], [4.503, 1.392, 14.118], [2.133, 9.527, 21.865], [7.4, 5.0, 16.328], [2.131, 2.843, 20.34], [3.771, 10.056, 13.923], [5.631, 8.092, 20.345], [3.591, 6.929, 14.44], [3.882, 6.688, 19.859], [5.736, 0.102, 17.854], [9.133, 9.523, 21.87], [7.381, 9.21, 20.052], [2.131, 1.467, 21.812], [10.201, 5.658, 15.643], [1.997, 2.645, 18.276], [3.884, 0.178, 21.437], [2.043, 9.202, 16.571], [9.179, 4.039, 16.462], [2.132, 6.717, 21.815], [0.382, 9.21, 20.049], [0.384, 6.689, 19.858], [4.596, 6.32, 12.998], [0.381, 3.96, 20.047], [5.632, 2.844, 20.34], [7.383, 0.176, 21.438], [2.129, 4.275, 21.866], [7.38, 6.69, 19.859], [9.26, 5.283, 18.025], [3.88, 1.439, 19.856], [7.382, 5.427, 21.438], [0.384, 1.438, 19.854], [9.132, 2.843, 20.339], [9.173, 2.626, 18.17], [5.633, 4.272, 21.869], [3.857, 7.983, 16.477], [3.881, 5.427, 21.44], [7.383, 1.439, 19.855], [5.641, 9.104, 16.41], [0.382, 5.426, 21.437], [9.132, 6.714, 21.812], [0.297, 1.203, 17.717], [3.882, 3.961, 20.052], [3.794, 10.481, 16.134], [9.132, 8.093, 20.344], [5.585, 5.36, 18.084], [3.885, 9.213, 20.048], [9.132, 1.463, 21.808], [9.108, 7.773, 18.243], [2.133, 8.093, 20.342], [3.957, 1.203, 17.721], [0.383, 0.178, 21.436], [2.412, 8.72, 14.623], [3.918, 6.512, 17.789], [0.758, 0.344, 15.983], [5.631, 9.521, 21.874], [2.088, 7.739, 18.213], [9.132, 4.273, 21.867], [2.136, 0.14, 18.096], [5.504, 4.125, 16.45], [6.22, 3.154, 14.879], [0.262, 6.67, 17.698], [5.633, 1.461, 21.807], [7.382, 3.961, 20.05], [5.629, 6.712, 21.815], [5.982, 6.37, 11.808], [0.34, 8.143, 16.36], [1.015, 1.714, 14.608], [8.651, 1.132, 14.12], [1.996, 0.637, 13.416], [0.806, 3.11, 16.168], [10.11, 2.203, 13.339], [9.134, 9.062, 16.11]]}, "run_times": ["melt and quench of 2 cells with the learned potential PET-MAD, 64 runs (152 atoms): 2,771 to 5,399 s each on 4 vCPUs (AMD EPYC, Intel Xeon).", "r²SCAN relaxation, 128 runs (152 atoms): 72 to 537 s each on 16 vCPUs (AMD EPYC, Intel Xeon).", "HSE06 single point, 4 runs (152 atoms): 340 to 747 s each on 16 vCPUs (AMD EPYC, Intel Xeon)."]}